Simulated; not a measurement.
{"formula": "BiMg2GaO6", "space_group": "R3", "property": "effective masses", "method": {"name": "r²SCAN without spin–orbit coupling or phonons, as the bare bands' conductivity masses, averaged over each edge's carriers at 300 K", "program": "The DFT code and BoltzTraP2 26.3.1", "known_error": "We have no test on bands as narrow as its holes', whose masses depend strongly on the functional, and whose real carriers often hop as small polarons, while in our tests the electrons' masses of 12 semiconductors were 8% off HSE06's."}, "notes": ["A carrier's mass is the harmonic mean over directions.", "The distance to the next band is the least at one k-point, among the states within 0.1 eV of the edge.", "Spin–orbit coupling on its heavy atoms can change the masses markedly.", "Coordinates of k are in the reciprocal axes of the conventional cell.", "The remaining notes are on the crystal's structure and ground state.", "The gap in r²SCAN is typically 20 to 30% too narrow, by our tests."], "structure": {"cell": {"a": 5.212, "c": 13.942}, "sites": [["Bi", "3a", 0, 0, 0], ["Mg", "3a", 0, 0, 0.2085], ["Mg", "3a", 0, 0, 0.7103], ["Ga", "3a", 0, 0, 0.4981], ["O", "9b", 0.0134, 0.6989, 0.1052], ["O", "9b", 0.0416, 0.3741, 0.2682]], "relaxed_in": "r²SCAN", "starting_structure": "a calculated one from the Alexandria database"}, "values": {"electron_mass_mₑ": 0.39, "electron_masses_by_direction_mₑ": {"in the ab plane": 0.4, "along c": 0.38}, "electron_density_of_states_mass_mₑ": 0.38, "effective_density_of_conduction_states_at_300_K_per_cm3": 5.8e+18, "conduction_bottom_at": "Γ", "distance_to_the_next_conduction_band_eV": 4.93, "hole_mass_mₑ": 3.2, "hole_masses_by_direction_mₑ": {"in the ab plane": 3.4, "along c": 2.9}, "hole_density_of_states_mass_mₑ": 9.0, "effective_density_of_valence_states_at_300_K_per_cm3": 6.8e+20, "valence_top_at": "near k = (0.31, −0.15, 0.06)", "distance_to_the_next_valence_band_eV": 0.01}, "ground_state": {"method": "r²SCAN", "program": "dft", "energy_above_hull_meV_per_atom": 36, "magnetic_order": "none"}, "run_times": {"this_property": ["r²SCAN single point with band energies, 2 runs (10 atoms, 98 k-points): 6 s (bands at 1 k-point) and 15 s (bands at 78 k-points) on 4 vCPUs (AMD EPYC).", "r²SCAN single point with band energies, 4 runs (10 atoms, 98 k-points): from 10 s to 13 s (both of those: bands at 320 k-points) on 16 vCPUs (AMD EPYC), summing to 48 s.", "BoltzTraP2, band interpolation and Boltzmann transport (10 atoms, 7 bands, 596 irreducible k-points): 9 s on 4 vCPUs (Intel Xeon).", "Together these used 15 vCPU-minutes."]}}